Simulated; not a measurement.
{"formula": "Cu2AuAsSe4", "space_group": "I-42m", "property": "plasma frequency and Fermi velocity", "method": {"name": "r²SCAN", "program": "The DFT code and BoltzTraP2 26.3.1", "known_error": "In our tests on 28 metals, its plasma frequencies missed the measured ones by 13% in the median and were mostly too high, most of all in the magnets Fe and FeSn, at 1.7 and 2.6 times the measured."}, "notes": ["BoltzTraP2 interpolated the bands from 728 irreducible k-points. The sums over the Fermi surface are at 300 K, without spin–orbit coupling. The plasma frequency is Drude's, unscreened. All electrons are taken to have one mean free path λ, which isn't calculated. Correlations that make electrons heavier are left out.", "The remaining notes are on the crystal's structure and ground state.", "r²SCAN puts Cu's and Ag's filled d levels too high, so such a compound's gap is typically 0.6 to 1.1 eV too narrow, and can close."], "caution": "Some of these results are doubtful; see the notes after them.", "values": {"plasma_frequency_eV": 1.31, "rms_fermi_velocity_1e5_m_per_s": 3.19, "resistivity_times_mean_free_path_1e-16_ohm_m2": 95.9, "lowest_plasma_frequency_eV": 1.28, "highest_plasma_frequency_eV": 1.32, "resistivity_times_mean_free_path_along_best_axis_1e-16_ohm_m2": 93.9, "resistivity_times_mean_free_path_along_worst_axis_1e-16_ohm_m2": 100}, "structure": {"cell": {"a": 5.747, "c": 10.959}, "sites": [["Cu", "4d", 0, 0.5, 0.25], ["Au", "2a", 0, 0, 0], ["As", "2b", 0, 0, 0.5], ["Se", "8i", 0.2389, 0.2389, 0.3653]], "relaxed_in": "r²SCAN", "starting_structure": "a calculated one from the Alexandria database"}, "ground_state": {"method": "r²SCAN", "program": "dft", "energy_above_hull_meV_per_atom": 67, "magnetic_order": "none"}, "notes_on_the_results": {"notes": ["The plasma frequency is 1.32 eV in the ab plane and 1.28 along c, with a root mean square of 1.31. On their own k-mesh, these sums have 0.15 states per eV and atom at the Fermi level.", "The resistivity times λ is 93.9 × 10⁻¹⁶ Ω m² in the ab plane and 100 along c, with a harmonic mean of 95.9.", "In this method it has few carriers, whose number rests on a slight overlap of the bands, so these figures are only rough."]}, "run_times": {"this_property": ["r²SCAN single point with band energies, 2 runs (8 atoms, 245 k-points): 22 s (bands at 50 k-points) and 33 s (bands at 114 k-points) on 4 vCPUs (AMD EPYC).", "r²SCAN single point with band energies, 5 runs (8 atoms, 245 k-points): from 16 s (bands at 320 k-points) to 54 s (bands at 728 k-points) on 16 vCPUs (AMD EPYC), summing to 2.6 min.", "BoltzTraP2, band interpolation and Boltzmann transport, 4 runs (8 atoms, 4 bands): from 3 s (50 irreducible k-points) to 6 s (728 irreducible k-points) on 4 vCPUs (Intel Xeon), summing to 16 s.", "Together these used 46 vCPU-minutes."]}}